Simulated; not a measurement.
{"formula": "Pt3Zn", "space_group": "Pm-3m", "property": "orbital make-up of the electronic states", "method": {"name": "r²SCAN, with Löwdin's projections of the states", "program": "our DFT code", "known_error": "In our tests on 61 crystals, our DFT code and VASP agreed within 0.05 eV on a centre and 1 point on a share nine times in ten, but another choice of orbitals often changes a share by 10 to 60% of itself, and typically moves a centre by 0.1 eV, or by 0.3 for an early metal's d and 0.7 for a metal's p."}, "notes": ["Our DFT code projects the states on free atoms' orbitals, made orthogonal by Löwdin's method, and our own script averages over energy, so counts and shares are approximate.", "A shell's centre is the mean energy of the middle 80% of its filled states, over all its element's atoms, and its marks are the means around their 10% and 90% points. Its count includes its share of the bonds, so a formally empty shell has one too.", "In our tests against measurement (in arXiv:1505.05245 and arXiv:2007.11150), r²SCAN put the d states of Zn and Cd 1.6 to 3.2 eV too high.", "Energies are from the Fermi level, and states are counted down to −12 eV, or −17 for Zn 3d. A shell may have gaps between its marks, so its centre is a mean and needn't be a level. Weight in a distant band can pull a mark far out, and the centre too.", "Densities of states are of both spins, and are converged to about 5%, except beside narrow peaks and in dips. Those at the Fermi level are averaged over about 0.1 eV, so beside a steep edge they take in its tail.", "The rest of the states lies in shells that aren't named, such as most elements' outer s, or in no orbital, as between the atoms. Most metals' empty p shells aren't projected on, so their neighbours' counts and shares take in part of that weight.", "These states are calculated without spin–orbit coupling, which would split Pt 5d."], "structure": {"cell": {"a": 3.895}, "sites": [["Pt", "3c", 0, 0.5, 0.5], ["Zn", "1a", 0, 0, 0]], "relaxed_in": "r²SCAN", "starting_structure": "a measured one from the Crystallography Open Database"}, "values": {"filled_shells": {"Pt 5d": {"electrons_per_atom": 9.0, "centre_eV": -3.34, "lower_mark_eV": -6.0, "upper_mark_eV": -1.0}, "Zn 3d": {"electrons_per_atom": 10.0, "centre_eV": -7.13, "lower_mark_eV": -7.5, "upper_mark_eV": -5.8}}, "states_at_the_fermi_level_per_eV_per_atom": 0.91, "mean_states_per_eV_per_atom_in_ranges_from_the_fermi_level": {"−1.5 to 0 eV": 0.94, "−0.3 to 0 eV": 0.83, "0 to 0.3 eV": 0.82, "0 to 1.5 eV": 0.36}, "shares_at_the_fermi_level_percent": {"Pt 5d": 75, "Zn 3d": 1, "the rest": 24}, "states_at_the_fermi_level_per_eV_per_atom_of_its_element": {"Pt 5d": 0.91, "Zn 3d": 0.025}}, "ground_state": {"method": "r²SCAN", "program": "our DFT code", "energy_above_hull_meV_per_atom": 0, "magnetic_order": "none"}, "notes_on_the_results": {"notes": ["Within 1.5 eV of the Fermi level the density of states, per eV and atom and averaged over about 0.1 eV, is highest (1.71) at the lower end of that range. Within 1.5 eV of the Fermi level it is lowest (0.060) at +1.40 eV."]}, "run_times": {"this_property": ["Our DFT code, r²SCAN single point with density of states (4 atoms, 9×9×9 k-mesh, 17×17×17 k-mesh for the density of states): 5 s on 4 vCPUs (AMD EPYC)."]}}